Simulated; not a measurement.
{"formula": "Ta2P", "space_group": "Pnnm", "property": "surface energy and work function", "of": {"face": "(1 1 0)", "terminations": ["Ta, with Ta at 0.15 Å beneath it as cut", "Ta, with Ta at 0.50 Å and P at 0.77 Å beneath it as cut"]}, "method": {"name": "r²SCAN on a slab", "program": "dft", "known_error": "In our r²SCAN tests, work functions were 0.2 eV too low on average and up to 0.7 (37 faces of 16 crystals), and five elements' mean surface energies within 21% of measurement; compounds' are untested."}, "notes": ["The surface stress is rough: in our test on one face of a metal, it went from 0.8 to 1.9 N/m with the mesh and the thickness.", "The cut breaks 36.5 Ta–Ta (2.86 to 3.58 Å) and 17.5 Ta–P (2.49 to 3.01 Å) bonds per nm², for the two new faces together.", "The slab's two sides differ, so its energy and stress are their means, and any pair of numbers is in the order of the terminations.", "The slab is bare and stoichiometric. A learned potential (PET-OMat) chose its cut and starting positions, from which r²SCAN relaxed it, with its middle held. A reconstruction may have been missed, and no other thickness was tried.", "The values leave out spin–orbit coupling."], "structure": {"cell": {"a": 11.572, "b": 14.433, "c": 3.406}, "sites": [["Ta", "4g", 0.0294, 0.1098, 0], ["Ta", "4g", 0.088, 0.5798, 0], ["Ta", "4g", 0.3049, 0.7055, 0], ["Ta", "4g", 0.3487, 0.4774, 0], ["Ta", "4g", 0.3788, 0.9228, 0], ["Ta", "4g", 0.4201, 0.2451, 0], ["P", "4g", 0.076, 0.2951, 0], ["P", "4g", 0.1851, 0.8486, 0], ["P", "4g", 0.2548, 0.084, 0]], "relaxed_in": "r²SCAN", "starting_structure": "a calculated one from the Materials Project", "slab": {"atoms": 72, "thickness_A": 18.1, "surface_cell": {"a": 3.41, "b": 18.5, "gamma": 90.0}}}, "values": {"mean_surface_energy_J_per_m2": 2.57, "work_function_eV": [4.04, 3.8], "mean_tensile_surface_stress_averaged_over_directions_N_per_m": 2.1, "outer_atoms_move_out_from_slab_middle_A": [{"Ta": -0.15}, {"Ta": -0.25}]}, "ground_state": {"method": "r²SCAN", "program": "dft", "energy_above_hull_meV_per_atom": 0, "magnetic_order": "none"}, "notes_on_the_results": {"notes": ["Another cut of this face gives 2.44 J/m², as the mean of its two sides."]}, "run_times": {"this_property": ["The learned potential PET-OMat, first guess at the structure, which DFT may not use (36 atoms): 8 s on 4 vCPUs (AMD EPYC).", "The learned potential PET-OMat, screening and relaxations of candidate slabs, 4 runs: from 49 s (at most 112 atoms, 1 face) to 4.4 min (at most 112 atoms, 8 faces) on 16 vCPUs (AMD EPYC), summing to 10 min.", "r²SCAN relaxation in a fixed cell, 4 runs (cell with vacuum): from 71 s (36 atoms, 33 k-points, 6 steps) to 4.3 min (72 atoms, 22 k-points, 7 steps) on 16 vCPUs (Intel Xeon), summing to 10 min.", "r²SCAN single point, 7 runs: from 41 s (36 atoms, 80 k-points, cell with vacuum) to 2.7 min (72 atoms, 48 k-points, cell with vacuum) on 16 vCPUs (Intel Xeon), summing to 11 min.", "Together these used 8.2 vCPU-hours.", "These runs were for 4 cuts of its faces together."]}}